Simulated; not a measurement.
{"material": "amorphous Al₀.₈Er₀.₂O₁.₅ on monolayer WSe₂", "family": "amorphous insulators on monolayer channels", "design": {"channel": "WSe2", "host": "Al", "guest": "Er", "share": 0.2, "nitrogen": 0}, "what": "one periodic stack of amorphous Al₀.₈Er₀.₂O₁.₅ and monolayer WSe₂, with two interfaces", "formula": "Al45Er11W12H8O88Se24", "method": "A stack is periodic, with one perfect trigonal prismatic sheet of 12 formula units between the two faces of a film of the insulator. The film was melted and quenched alone by the learned potential PET-MAD, with every mass set to 25 u, and four hydrogens on each face, which extra anions balance (two H₂O in an oxide). Restraints kept it within 21 Å, the anions apart, and each hydrogen on an anion near its face. That potential, with D3's dispersion, laid the sheet on the film and set the stack's height. Then r²SCAN+rVV10 relaxed its atoms for up to about eight steps at Γ, and r²SCAN at one other k-point lined up the sheet and the film's middle by the potentials at their atoms. The insulator's edges are medians over 6 cells of the glass alone, which PET-MAD quenched and r²SCAN relaxed. They are from PBE0 with 1/ε∞ of exact exchange, in one snapshot of PET-MAD's zero-point and 300 K vibrations. The sheet is cut from the 2H crystal, as r²SCAN+rVV10 relaxes that. Its edges are the free sheet's in HSE06, each moved as spin–orbit coupling moves r²SCAN's. The code is our DFT code, but for the crystal, the spin–orbit shifts and the glass's ε∞, which are VASP's.", "check_against_measurements": {"summary": "This method failed its check, against 20 barriers for holes by photoemission on MoS₂ and WS₂ of one or more layers. A change of insulator was 1.31 eV off (root mean square), where 0.5 was allowed and predicting no change gives 1.28. The values were 1.0 eV off, and the worst, one each of TiO₂ and ZnO, 2.5 eV. Three changes of channel on silica were 0.95 eV off, against 0.57. Six conduction edges by internal photoemission were from 0.4 eV too low to 1.4 eV too high. These figures are from before hydrogen was tethered to the anions in the melt. The channel's gap, which the barrier for electrons subtracts, is unchecked, as are the density, the permittivity and the bonds.", "properties": {}}, "known_limit": "Where our DFT code holds a lanthanide's 4f shell in the core, it uses pslibrary's PAW files with an added f projector. That projector was set by agreement with VASP, so a repeat in VASP isn't wholly independent.", "caveats": ["The barriers rest on the dipoles of the film's faces, which the potential and the assumed amount of hydrogen set, and the standard errors leave that out. The potential feels no long-range field, and nothing keeps a film unpolarised. So a stack's barriers are for the film's middle, between faces whose own can differ by 2 eV. An insulator that is grown on a sheet may meet it quite differently, and its screening of the sheet's gap isn't included.", "A stack has a gap if r²SCAN gives it over 0.3 eV at its one k-point. The others are averaged in, and the mean is unsound if they are the majority.", "The learned potential treated Er as Y. DFT has Er with its 4f shell in the core, so the edges leave out any 4f levels.", "By our own rule, a cell is partly crystallised if its cations' strongest Bragg peak is over half a perfect crystal's. Glassy ones have 0.15 to 0.4 of it, and some lie between.", "The hybrid's gaps of these glasses can miss those of real films by about 2 eV either way. Silica's is 9.9 eV against a measured 8.9 (Afanas'ev and Stesmans, 2000).", "The quick quench leaves defects in some films, such as molecules of water, or silicon with under four anions."], "this_stack": {"electron_barrier_ev": 1.242, "hole_barrier_ev": 3.823, "r2scan_gap_at_one_k_point_ev": 2.285}, "mean_of_all_stacks": {"electron_barrier_ev": 1.662, "hole_barrier_ev": 3.405, "percent_with_a_gap": 100.0}, "partly_crystallised": false, "strongest_bragg_peak_of_the_cations": 0.193, "closest_pair_across_without_hydrogen": {"atoms": "Se–O", "angstrom": 3.08}, "hydrogens_on_no_anion": 0, "oxygens_with_two_or_more_hydrogens": 0, "quench_ps": 13.8, "structure_from_learned_potential": {"lattice_angstrom": [[11.424, 0.0, 0.0], [-5.712, 9.894, 0.0], [0.0, 0.0, 26.024]], "sites_fractional": [["W", 0.1663, 0.6598, 0.0586], ["Se", 0.8319, 0.3249, 0.9966], ["Se", 0.8331, 0.3254, 0.1228], ["W", 0.3323, 0.9916, 0.0584], ["Se", 0.9992, 0.658, 0.9948], ["Se", 0.9996, 0.6592, 0.1224], ["W", 0.1657, 0.1582, 0.0585], ["Se", 0.8329, 0.8256, 0.9942], ["Se", 0.8321, 0.8248, 0.1222], ["W", 0.3348, 0.4913, 0.058], ["Se", 0.9993, 0.158, 0.9945], ["Se", 0.999, 0.1579, 0.1227], ["W", 0.4997, 0.825, 0.0581], ["Se", 0.1674, 0.4929, 0.9954], ["Se", 0.1677, 0.4913, 0.1211], ["W", 0.4992, 0.3252, 0.0584], ["Se", 0.1658, 0.9915, 0.9943], ["Se", 0.1657, 0.9914, 0.1224], ["W", 0.666, 0.6585, 0.058], ["Se", 0.3325, 0.324, 0.9943], ["Se", 0.3328, 0.3249, 0.1224], ["W", 0.8326, 0.9916, 0.0584], ["Se", 0.4998, 0.6586, 0.9939], ["Se", 0.4995, 0.6581, 0.1216], ["W", 0.6652, 0.1572, 0.0592], ["Se", 0.3327, 0.8254, 0.9944], ["Se", 0.3335, 0.8254, 0.1222], ["W", 0.8327, 0.4929, 0.059], ["Se", 0.4996, 0.1581, 0.9948], ["Se", 0.4989, 0.1584, 0.1225], ["W", 0.999, 0.8251, 0.0582], ["Se", 0.6666, 0.492, 0.9944], ["Se", 0.6655, 0.492, 0.1224], ["W", 0.9995, 0.3237, 0.0589], ["Se", 0.6663, 0.9921, 0.9942], ["Se", 0.6656, 0.9908, 0.1223], ["O", 0.5517, 0.7902, 0.8702], ["Al", 0.2902, 0.8357, 0.8319], ["O", 0.5794, 0.851, 0.3365], ["Er", 0.1003, 0.2204, 0.6164], ["O", 0.1101, 0.5969, 0.2262], ["O", 0.5719, 0.915, 0.7074], ["O", 0.9548, 0.7633, 0.8819], ["O", 0.0447, 0.8221, 0.4171], ["Al", 0.25, 0.5811, 0.5858], ["O", 0.9386, 0.0335, 0.5706], ["O", 0.9461, 0.6437, 0.5029], ["O", 0.5495, 0.8042, 0.2274], ["Al", 0.612, 0.722, 0.3609], ["Er", 0.0261, 0.1792, 0.398], ["Al", 0.3351, 0.9669, 0.3184], ["O", 0.1229, 0.605, 0.4219], ["Er", 0.9802, 0.8572, 0.6345], ["Al", 0.2993, 0.1851, 0.3255], ["O", 0.274, 0.9546, 0.8676], ["O", 0.4301, 0.1413, 0.3363], ["O", 0.9281, 0.322, 0.3627], ["O", 0.1319, 0.7941, 0.7959], ["O", 0.172, 0.3208, 0.5382], ["O", 0.2757, 0.7556, 0.7025], ["O", 0.3632, 0.0285, 0.6329], ["Al", 0.1237, 0.6948, 0.6553], ["Al", 0.69, 0.9079, 0.8377], ["Al", 0.1013, 0.432, 0.6928], ["O", 0.4825, 0.4593, 0.4752], ["O", 0.3967, 0.302, 0.5618], ["O", 0.5472, 0.2611, 0.8001], ["O", 0.1103, 0.0415, 0.8499], ["O", 0.699, 0.0234, 0.6167], ["Al", 0.048, 0.36, 0.5159], ["O", 0.1566, 0.0921, 0.653], ["O", 0.8402, 0.7193, 0.7414], ["Al", 0.5437, 0.6412, 0.6069], ["Al", 0.3107, 0.1152, 0.6764], ["O", 0.4534, 0.5731, 0.3697], ["O", 0.7608, 0.5748, 0.4234], ["O", 0.2724, 0.6848, 0.8522], ["O", 0.0258, 0.2422, 0.813], ["O", 0.6789, 0.8022, 0.59], ["O", 0.6348, 0.2667, 0.4303], ["O", 0.1752, 0.4527, 0.6318], ["O", 0.2631, 0.2754, 0.7667], ["O", 0.3492, 0.8469, 0.2808], ["O", 0.0938, 0.9234, 0.5568], ["Al", 0.5797, 0.289, 0.7359], ["Er", 0.8729, 0.5023, 0.5597], ["O", 0.7266, 0.9918, 0.5039], ["Al", 0.6145, 0.4142, 0.4497], ["O", 0.5509, 0.9984, 0.427], ["O", 0.7149, 0.4404, 0.7117], ["Al", 0.6521, 0.0098, 0.3736], ["Al", 0.1225, 0.7383, 0.3858], ["Al", 0.5394, 0.2876, 0.5563], ["Er", 0.9118, 0.5724, 0.752], ["O", 0.295, 0.0497, 0.7393], ["O", 0.1959, 0.4495, 0.7486], ["O", 0.323, 0.333, 0.3011], ["O", 0.8651, 0.3075, 0.2531], ["Al", 0.7468, 0.8953, 0.4558], ["Al", 0.098, 0.8814, 0.8526], ["Al", 0.6176, 0.3914, 0.8467], ["Er", 0.5804, 0.1166, 0.6363], ["Al", 0.6841, 0.6354, 0.7788], ["O", 0.5211, 0.1202, 0.5458], ["O", 0.6156, 0.7438, 0.4302], ["O", 0.8403, 0.0262, 0.8678], ["Al", 0.5921, 0.2578, 0.3644], ["O", 0.0265, 0.328, 0.4509], ["Al", 0.6606, 0.8763, 0.6571], ["Al", 0.8511, 0.8798, 0.7427], ["Er", 0.6908, 0.1758, 0.4903], ["O", 0.1023, 0.8216, 0.6902], ["O", 0.1782, 0.396, 0.3688], ["Al", 0.2283, 0.6385, 0.4777], ["Al", 0.4647, 0.7842, 0.2832], ["O", 0.6171, 0.5491, 0.6226], ["O", 0.698, 0.3211, 0.8854], ["Er", 0.3229, 0.1577, 0.8163], ["Al", 0.8943, 0.7125, 0.457], ["O", 0.3245, 0.5641, 0.4673], ["O", 0.1338, 0.5376, 0.5314], ["Al", 0.8153, 0.3045, 0.3151], ["O", 0.3217, 0.6139, 0.2944], ["O", 0.9971, 0.3518, 0.8967], ["O", 0.6709, 0.0396, 0.8075], ["O", 0.7985, 0.0108, 0.4015], ["O", 0.6541, 0.3309, 0.6108], ["Al", 0.5638, 0.0153, 0.7571], ["O", 0.8832, 0.307, 0.5389], ["Al", 0.6144, 0.4233, 0.6566], ["O", 0.7355, 0.4015, 0.3303], ["Al", 0.7614, 0.9675, 0.5666], ["Er", 0.287, 0.9306, 0.5549], ["O", 0.7149, 0.6729, 0.3323], ["O", 0.2429, 0.7288, 0.6014], ["Al", 0.198, 0.6677, 0.2813], ["O", 0.4253, 0.6674, 0.7689], ["Al", 0.7015, 0.5262, 0.3573], ["O", 0.5272, 0.507, 0.7586], ["O", 0.2288, 0.0201, 0.2866], ["Al", 0.0909, 0.2248, 0.7512], ["O", 0.0266, 0.251, 0.6926], ["O", 0.7203, 0.8114, 0.7905], ["O", 0.3965, 0.5644, 0.5676], ["Al", 0.0001, 0.9737, 0.5195], ["Al", 0.066, 0.4397, 0.3971], ["O", 0.7343, 0.5507, 0.8234], ["O", 0.0311, 0.5367, 0.6922], ["Al", 0.4233, 0.7475, 0.7126], ["O", 0.6101, 0.1581, 0.7195], ["Al", 0.417, 0.6697, 0.8374], ["O", 0.6678, 0.1484, 0.3382], ["O", 0.0713, 0.0715, 0.4643], ["O", 0.0888, 0.6708, 0.3257], ["O", 0.9802, 0.0362, 0.7646], ["O", 0.3019, 0.0279, 0.4645], ["Er", 0.1259, 0.468, 0.8311], ["Al", 0.2362, 0.872, 0.7368], ["Al", 0.9854, 0.077, 0.8329], ["Al", 0.1625, 0.009, 0.4292], ["O", 0.4987, 0.7085, 0.6597], ["O", 0.6676, 0.3914, 0.5131], ["O", 0.9719, 0.663, 0.6173], ["Al", 0.3173, 0.4689, 0.3282], ["O", 0.3155, 0.8122, 0.4873], ["O", 0.4667, 0.2767, 0.6845], ["O", 0.2899, 0.8837, 0.3796], ["Er", 0.8213, 0.2344, 0.8449], ["Al", 0.3598, 0.4668, 0.7709], ["Al", 0.3807, 0.9406, 0.4397], ["O", 0.3389, 0.4906, 0.8396], ["O", 0.4556, 0.3464, 0.8717], ["Al", 0.4633, 0.5779, 0.4378], ["O", 0.925, 0.4242, 0.8012], ["O", 0.8569, 0.8403, 0.4829], ["O", 0.3976, 0.9142, 0.7799], ["O", 0.8164, 0.8959, 0.6787], ["O", 0.5465, 0.3896, 0.3825], ["Al", 0.3566, 0.4121, 0.5286], ["O", 0.1781, 0.1118, 0.375], ["H", 0.1521, 0.5723, 0.1996], ["H", 0.9346, 0.3934, 0.2399], ["H", 0.1396, 0.9637, 0.2731], ["H", 0.634, 0.8062, 0.2249], ["H", 0.9841, 0.3913, 0.9272], ["H", 0.6556, 0.2869, 0.9184], ["H", 0.4194, 0.4084, 0.8697], ["H", 0.8814, 0.6834, 0.8662]]}, "structure_after_r2scan": {"lattice_angstrom": [[11.424, 0.0, 0.0], [-5.712, 9.894, 0.0], [0.0, 0.0, 26.024]], "sites_fractional": [["W", 0.1541, 0.6299, 0.058], ["Se", 0.8192, 0.2935, 0.9952], ["Se", 0.8205, 0.2955, 0.1222], ["W", 0.3207, 0.9619, 0.0575], ["Se", 0.9876, 0.6281, 0.993], ["Se", 0.9866, 0.6296, 0.1219], ["W", 0.1536, 0.1288, 0.0576], ["Se", 0.8204, 0.7962, 0.9928], ["Se", 0.8207, 0.7957, 0.1215], ["W", 0.3233, 0.4624, 0.0578], ["Se", 0.9878, 0.1296, 0.9931], ["Se", 0.9872, 0.1283, 0.122], ["W", 0.4871, 0.7946, 0.0575], ["Se", 0.1568, 0.4634, 0.9948], ["Se", 0.1555, 0.4619, 0.1214], ["W", 0.4869, 0.2946, 0.0577], ["Se", 0.1537, 0.9619, 0.9932], ["Se", 0.153, 0.9612, 0.1214], ["W", 0.6538, 0.6297, 0.0573], ["Se", 0.3206, 0.2949, 0.9934], ["Se", 0.3209, 0.2947, 0.122], ["W", 0.8212, 0.9627, 0.0573], ["Se", 0.4874, 0.6288, 0.9929], ["Se", 0.4881, 0.6289, 0.122], ["W", 0.6524, 0.1276, 0.0583], ["Se", 0.3205, 0.7953, 0.9933], ["Se", 0.3214, 0.7959, 0.122], ["W", 0.8211, 0.4629, 0.0579], ["Se", 0.4868, 0.1281, 0.9934], ["Se", 0.4863, 0.1283, 0.1222], ["W", 0.9864, 0.7946, 0.057], ["Se", 0.6538, 0.4624, 0.9936], ["Se", 0.6538, 0.4626, 0.1217], ["W", 0.9876, 0.2946, 0.0581], ["Se", 0.6535, 0.9621, 0.9934], ["Se", 0.6539, 0.9613, 0.1218], ["O", 0.5504, 0.7986, 0.8678], ["Al", 0.2925, 0.8419, 0.8304], ["O", 0.5821, 0.8601, 0.3389], ["Er", 0.0975, 0.2257, 0.6175], ["O", 0.1139, 0.5965, 0.2271], ["O", 0.5754, 0.9175, 0.7079], ["O", 0.9571, 0.7726, 0.8793], ["O", 0.0486, 0.8312, 0.4192], ["Al", 0.2521, 0.5878, 0.586], ["O", 0.9414, 0.0417, 0.5721], ["O", 0.9511, 0.6506, 0.5043], ["O", 0.5458, 0.7779, 0.2335], ["Al", 0.6179, 0.7315, 0.3619], ["Er", 0.0317, 0.1868, 0.4001], ["Al", 0.3386, 0.9739, 0.3199], ["O", 0.123, 0.6117, 0.4224], ["Er", 0.9865, 0.8672, 0.6344], ["Al", 0.3025, 0.1921, 0.3269], ["O", 0.2777, 0.9635, 0.8648], ["O", 0.4333, 0.1482, 0.3389], ["O", 0.936, 0.3321, 0.3625], ["O", 0.1348, 0.8023, 0.7937], ["O", 0.1728, 0.3257, 0.5402], ["O", 0.2775, 0.7613, 0.7012], ["O", 0.3687, 0.0385, 0.6311], ["Al", 0.1257, 0.703, 0.6544], ["Al", 0.6919, 0.9154, 0.8365], ["Al", 0.1002, 0.4382, 0.6928], ["O", 0.4821, 0.4662, 0.4762], ["O", 0.3998, 0.305, 0.5622], ["O", 0.5495, 0.2618, 0.7987], ["O", 0.1154, 0.0506, 0.8478], ["O", 0.6999, 0.0291, 0.6175], ["Al", 0.0492, 0.366, 0.5174], ["O", 0.1602, 0.1025, 0.652], ["O", 0.8449, 0.7251, 0.7414], ["Al", 0.5458, 0.647, 0.6063], ["Al", 0.314, 0.1232, 0.675], ["O", 0.4591, 0.5823, 0.3706], ["O", 0.7653, 0.583, 0.4256], ["O", 0.2692, 0.6882, 0.8501], ["O", 0.0286, 0.2499, 0.8132], ["O", 0.6785, 0.8087, 0.5891], ["O", 0.6372, 0.2747, 0.4332], ["O", 0.1753, 0.4587, 0.6318], ["O", 0.2657, 0.2803, 0.7669], ["O", 0.3527, 0.8537, 0.2825], ["O", 0.0978, 0.9318, 0.558], ["Al", 0.5806, 0.2916, 0.7346], ["Er", 0.8744, 0.5099, 0.5605], ["O", 0.7328, 0.0034, 0.5045], ["Al", 0.6177, 0.4233, 0.4514], ["O", 0.5553, 0.0076, 0.4297], ["O", 0.7175, 0.4443, 0.7113], ["Al", 0.6557, 0.0178, 0.3758], ["Al", 0.1248, 0.7469, 0.3866], ["Al", 0.5445, 0.2949, 0.5565], ["Er", 0.9099, 0.5736, 0.7511], ["O", 0.3013, 0.0587, 0.7381], ["O", 0.1936, 0.4489, 0.7483], ["O", 0.3245, 0.3396, 0.3026], ["O", 0.8579, 0.3062, 0.254], ["Al", 0.7522, 0.9047, 0.4569], ["Al", 0.1016, 0.8899, 0.8504], ["Al", 0.6207, 0.3926, 0.8452], ["Er", 0.5841, 0.1243, 0.6342], ["Al", 0.6881, 0.6405, 0.7787], ["O", 0.529, 0.1287, 0.5453], ["O", 0.6207, 0.7531, 0.4315], ["O", 0.8422, 0.0345, 0.8663], ["Al", 0.5957, 0.2657, 0.3668], ["O", 0.0259, 0.3313, 0.4526], ["Al", 0.6627, 0.8809, 0.6572], ["Al", 0.8545, 0.8854, 0.7423], ["Er", 0.6955, 0.1835, 0.4913], ["O", 0.1119, 0.8369, 0.6871], ["O", 0.1844, 0.3998, 0.3733], ["Al", 0.2282, 0.6485, 0.4786], ["Al", 0.4638, 0.786, 0.2864], ["O", 0.6199, 0.5547, 0.6213], ["O", 0.7032, 0.321, 0.8813], ["Er", 0.326, 0.1631, 0.8152], ["Al", 0.8986, 0.7206, 0.4591], ["O", 0.3281, 0.5799, 0.4663], ["O", 0.1359, 0.5434, 0.5318], ["Al", 0.8181, 0.3119, 0.3168], ["O", 0.3189, 0.6186, 0.2981], ["O", 0.9941, 0.366, 0.8942], ["O", 0.6755, 0.0484, 0.8055], ["O", 0.8046, 0.0208, 0.4028], ["O", 0.6579, 0.3365, 0.6112], ["Al", 0.5667, 0.0217, 0.7557], ["O", 0.8843, 0.3158, 0.5402], ["Al", 0.6177, 0.4304, 0.6563], ["O", 0.7401, 0.4095, 0.3326], ["Al", 0.7637, 0.9752, 0.5672], ["Er", 0.289, 0.9388, 0.5553], ["O", 0.7226, 0.683, 0.3349], ["O", 0.2441, 0.7365, 0.6002], ["Al", 0.1986, 0.6743, 0.2821], ["O", 0.4219, 0.6683, 0.768], ["Al", 0.707, 0.5351, 0.3591], ["O", 0.5299, 0.5136, 0.7587], ["O", 0.2338, 0.029, 0.2884], ["Al", 0.0945, 0.235, 0.751], ["O", 0.0253, 0.2566, 0.6921], ["O", 0.723, 0.8166, 0.79], ["O", 0.3969, 0.5681, 0.5679], ["Al", 0.0044, 0.9833, 0.5211], ["Al", 0.0705, 0.4454, 0.399], ["O", 0.7385, 0.5518, 0.8213], ["O", 0.0323, 0.5453, 0.6916], ["Al", 0.4245, 0.7523, 0.7122], ["O", 0.6094, 0.161, 0.7162], ["Al", 0.4151, 0.6743, 0.8367], ["O", 0.672, 0.1573, 0.3413], ["O", 0.074, 0.0809, 0.4657], ["O", 0.0921, 0.6858, 0.3256], ["O", 0.9814, 0.0443, 0.7637], ["O", 0.3045, 0.0368, 0.4665], ["Er", 0.1266, 0.4736, 0.83], ["Al", 0.241, 0.8804, 0.7354], ["Al", 0.9882, 0.0838, 0.8323], ["Al", 0.1656, 0.0178, 0.4308], ["O", 0.4998, 0.7128, 0.6592], ["O", 0.6734, 0.4048, 0.5148], ["O", 0.9714, 0.6711, 0.6174], ["Al", 0.3198, 0.4749, 0.3306], ["O", 0.3163, 0.8219, 0.4892], ["O", 0.469, 0.2852, 0.6837], ["O", 0.2935, 0.8919, 0.3816], ["Er", 0.8274, 0.2411, 0.8414], ["Al", 0.3618, 0.4719, 0.7713], ["Al", 0.3846, 0.9507, 0.4417], ["O", 0.3365, 0.4953, 0.8394], ["O", 0.4573, 0.3484, 0.8686], ["Al", 0.4661, 0.5879, 0.4389], ["O", 0.9292, 0.4278, 0.797], ["O", 0.8611, 0.8487, 0.4851], ["O", 0.4003, 0.9186, 0.7781], ["O", 0.8198, 0.899, 0.6777], ["O", 0.5515, 0.3985, 0.3842], ["Al", 0.3578, 0.4144, 0.5305], ["O", 0.1817, 0.1205, 0.3769], ["H", 0.1552, 0.564, 0.2032], ["H", 0.9267, 0.3884, 0.2383], ["H", 0.1489, 0.9763, 0.2712], ["H", 0.6372, 0.842, 0.2247], ["H", 0.9814, 0.4132, 0.9223], ["H", 0.7041, 0.325, 0.9183], ["H", 0.421, 0.41, 0.87], ["H", 0.8865, 0.6888, 0.8648]]}, "definitions": "The barrier for holes is the channel's valence edge less the insulator's, and that for electrons is the insulator's conduction edge less the channel's. By our own rule, the glass's valence edge passes over one filled level for every 20 anions, which in oxides usually puts it 0.2 to 0.7 eV under the highest, and with nitrogen can put it further. Its conduction edge passes over up to as many empty levels that are spread over fewer than ten atoms.", "run_times": ["r²SCAN and HSE06 on the channel in our DFT code, 2 runs (3 to 12 atoms): 24 to 45 s each on 16 vCPUs (AMD EPYC, Intel Xeon).", "melt, quench and vibrations of the glass with PET-MAD, 6 runs (115 atoms): 2,138 to 3,420 s each on 4 vCPUs (AMD EPYC).", "r²SCAN relaxation of the glass in our DFT code, 6 runs (115 atoms): 118 to 234 s each on 16 vCPUs (AMD EPYC, Intel Xeon).", "levels of the glass in our DFT code, once with HSE06 and twice with dielectric-dependent PBE0, 6 runs (115 atoms): 159 to 412 s each on 16 vCPUs (AMD EPYC, Intel Xeon).", "melt and quench of the film with PET-MAD, 16 runs (152 atoms): 2,171 to 4,158 s each on 4 vCPUs (AMD EPYC).", "relaxation of the sheet on the film with PET-MAD and D3, 16 runs (188 atoms): 579 to 1,018 s each on 4 vCPUs (AMD EPYC).", "r²SCAN+rVV10 relaxation of the stack in our DFT code, 16 runs (188 atoms): 88 to 176 s each on 16 vCPUs (AMD EPYC, Intel Xeon)."]}